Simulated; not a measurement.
{"formula": "ThSiS", "space_group": "I4/mmm", "property": "band gap", "method": {"name": "HSE06, without phonons or spin–orbit coupling, but for the values that name the coupling", "program": "dft", "known_error": "In our tests HSE06 closed several narrow gaps, of up to 0.3 eV, and an optical one of 0.75 eV. A zero can also be false where the real crystal has a lower symmetry."}, "notes": ["The calculation keeps the crystal's symmetry, so it could miss a gap that needs orbitals or charges to order, or atoms to pair.", "The remaining notes are on the crystal's structure and ground state.", "A real form can lie above another if it is made at high pressure or temperature. DFT can also misrank two forms, as r²SCAN puts rutile above anatase, and hcp Co above bcc."], "caution": "The crystal's structure or ground state is in some doubt; see the notes after the results.", "structure": {"cell": {"a": 3.91, "c": 17.223}, "sites": [["Th", "4e", 0, 0, 0.137], ["Si", "4c", 0, 0.5, 0], ["S", "4e", 0, 0, 0.3117]], "relaxed_in": "r²SCAN", "starting_structure": "a calculated one from the Materials Project"}, "values": {"band_gap_eV": 0.0, "band_gap_with_spin_orbit_eV": 0.0}, "ground_state": {"method": "r²SCAN", "program": "dft", "energy_above_hull_meV_per_atom": 8, "band_gap_eV": 0.0, "band_gap_with_spin_orbit_eV": 0.0, "magnetic_order": "none"}, "notes_on_the_results": {"notes": ["The valence and conduction bands overlap, by at least 0.69 eV.", "When HSE06 is made self-consistent with spin–orbit coupling, any gap is still under 0.05 eV.", "The remaining notes are on the crystal's structure and ground state.", "The crystal lies 8 meV per atom above another structure of this formula, one from our own calculations in space group Imm2."]}, "run_times": {"this_property": ["HSE06 single point with band energies (6 atoms, 147 k-points, bands at 9 k-points): 2.0 min on 16 vCPUs (AMD EPYC).", "HSE06+SOC single point with band energies (6 atoms, 147 k-points, bands at 3 k-points): 3.9 min on 16 vCPUs (AMD EPYC).", "Together these used 94 vCPU-minutes."]}}